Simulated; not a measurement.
{"formula": "Dy2O3", "space_group": "Ia-3", "property": "infrared spectrum", "method": {"name": "r²SCAN, from the harmonic vibrations at Γ and the Born charges", "program": "our DFT code", "known_error": "In our tests of r²SCAN on 200 measured infrared and Raman lines of 41 crystals, half of the frequencies were within 1.6% and nine in ten within 7%, soft ones worst, but no intensity was compared with a measurement; none of those tests used our PAW files with 4f in the core."}, "notes": ["By symmetry, the optical modes are 4Ag + 4Eg + 14Tg, seen in Raman spectra alone; 16Tu, seen in infrared spectra alone; and 5Au + 5Eu, seen in neither.", "The lines are at their harmonic, transverse frequencies. Stability away from Γ wasn't calculated. Intensities are areas, averaged over directions and for a mole of the formula as it's written. A relative one has the largest as 100, and is null where symmetry forbids the line. Only the main shares of the kinetic energy are given. A line with no motion named may still stretch bonds.", "The remaining notes are on the crystal's structure and ground state.", "Dy is calculated as trivalent, with its 4f electrons held in the core, so their moment and levels are left out. Its PAW file is pslibrary's, regenerated with an added f projector that was set by agreement with VASP.", "The gap in r²SCAN is usually too narrow, but the 4f levels that are left out, above all Pr's and Tb's, can really lie inside a wide gap, and make the real one narrower still."], "caution": "The crystal's structure or ground state is in some doubt; see the notes after the results.", "structure": {"cell": {"a": 10.598}, "sites": [["Dy", "8a", 0, 0, 0], ["Dy", "24d", 0.2825, 0, 0.25], ["O", "48e", 0.0986, 0.141, 0.6295]], "relaxed_in": "r²SCAN", "starting_structure": "a calculated one from the Materials Project"}, "values": {"infrared_active_lines": 16, "strongest_line_cm-1": 280, "its_intensity_km_per_mol": 1684, "total_intensity_km_per_mol": 3890, "highest_polar_longitudinal_frequency_cm-1": 606, "lines": [{"frequency_cm-1": 83, "symmetry": "Au", "relative_intensity": null, "raman_active": false, "kinetic_energy": "Dy 96%"}, {"frequency_cm-1": 89, "symmetry": "Tu", "relative_intensity": 0, "raman_active": false, "kinetic_energy": "Dy 95%"}, {"frequency_cm-1": 97, "symmetry": "Eu", "relative_intensity": null, "raman_active": false, "kinetic_energy": "Dy 96%"}, {"frequency_cm-1": 98, "symmetry": "Tg", "relative_intensity": null, "raman_active": true, "kinetic_energy": "Dy 95%"}, {"frequency_cm-1": 103, "symmetry": "Tg", "relative_intensity": null, "raman_active": true, "kinetic_energy": "Dy 96%"}, {"frequency_cm-1": 116, "symmetry": "Tu", "relative_intensity": 0, "raman_active": false, "kinetic_energy": "Dy 97%"}, {"frequency_cm-1": 120, "symmetry": "Ag", "relative_intensity": null, "raman_active": true, "kinetic_energy": "Dy 95%"}, {"frequency_cm-1": 127, "symmetry": "Tu", "relative_intensity": 0, "raman_active": false, "kinetic_energy": "Dy 97%"}, {"frequency_cm-1": 134, "symmetry": "Tu", "relative_intensity": 0, "raman_active": false, "kinetic_energy": "Dy 98%"}, {"frequency_cm-1": 138, "symmetry": "Tg", "relative_intensity": null, "raman_active": true, "kinetic_energy": "Dy 97%"}, {"frequency_cm-1": 147, "symmetry": "Tu", "relative_intensity": 0, "raman_active": false, "kinetic_energy": "Dy 97%"}, {"frequency_cm-1": 148, "symmetry": "Eg", "relative_intensity": null, "raman_active": true, "kinetic_energy": "Dy 96%"}, {"frequency_cm-1": 176, "symmetry": "Au", "relative_intensity": null, "raman_active": false, "kinetic_energy": "Dy 95%"}, {"frequency_cm-1": 179, "symmetry": "Tg", "relative_intensity": null, "raman_active": true, "kinetic_energy": "Dy 95%"}, {"frequency_cm-1": 183, "symmetry": "Eu", "relative_intensity": null, "raman_active": false, "kinetic_energy": "Dy 96%"}, {"frequency_cm-1": 184, "symmetry": "Tu", "relative_intensity": 0, "raman_active": false, "kinetic_energy": "Dy 94%"}, {"frequency_cm-1": 185, "symmetry": "Tg", "relative_intensity": null, "raman_active": true, "kinetic_energy": "Dy 96%"}, {"frequency_cm-1": 223, "symmetry": "Tu", "relative_intensity": 0, "raman_active": false, "kinetic_energy": "Dy 99%"}, {"frequency_cm-1": 280, "symmetry": "Tu", "relative_intensity": 100, "raman_active": false, "kinetic_energy": "O 90%", "motion": "stretches Dy–O"}, {"frequency_cm-1": 305, "symmetry": "Au", "relative_intensity": null, "raman_active": false, "kinetic_energy": "O 96%", "motion": "stretches Dy–O"}, {"frequency_cm-1": 311, "symmetry": "Tu", "relative_intensity": 21, "raman_active": false, "kinetic_energy": "O 93%", "motion": "stretches Dy–O"}, {"frequency_cm-1": 316, "symmetry": "Tg", "relative_intensity": null, "raman_active": true, "kinetic_energy": "O 97%", "motion": "stretches Dy–O"}, {"frequency_cm-1": 322, "symmetry": "Tg", "relative_intensity": null, "raman_active": true, "kinetic_energy": "O 98%", "motion": "stretches Dy–O"}, {"frequency_cm-1": 326, "symmetry": "Tu", "relative_intensity": 22, "raman_active": false, "kinetic_energy": "O 95%", "motion": "stretches Dy–O"}, {"frequency_cm-1": 333, "symmetry": "Eg", "relative_intensity": null, "raman_active": true, "kinetic_energy": "O 99%", "motion": "stretches Dy–O"}, {"frequency_cm-1": 351, "symmetry": "Tu", "relative_intensity": 3, "raman_active": false, "kinetic_energy": "O 99%", "motion": "stretches Dy–O"}, {"frequency_cm-1": 352, "symmetry": "Eu", "relative_intensity": null, "raman_active": false, "kinetic_energy": "O 98%", "motion": "stretches Dy–O"}, {"frequency_cm-1": 353, "symmetry": "Tg", "relative_intensity": null, "raman_active": true, "kinetic_energy": "O 98%", "motion": "stretches Dy–O"}, {"frequency_cm-1": 360, "symmetry": "Tu", "relative_intensity": 69, "raman_active": false, "kinetic_energy": "O 94%", "motion": "stretches Dy–O"}, {"frequency_cm-1": 366, "symmetry": "Ag", "relative_intensity": null, "raman_active": true, "kinetic_energy": "O 97%", "motion": "stretches Dy–O"}, {"frequency_cm-1": 384, "symmetry": "Tg", "relative_intensity": null, "raman_active": true, "kinetic_energy": "O 96%", "motion": "stretches Dy–O"}, {"frequency_cm-1": 389, "symmetry": "Eg", "relative_intensity": null, "raman_active": true, "kinetic_energy": "O 97%", "motion": "stretches Dy–O"}, {"frequency_cm-1": 392, "symmetry": "Eu", "relative_intensity": null, "raman_active": false, "kinetic_energy": "O 96%", "motion": "stretches Dy–O"}, {"frequency_cm-1": 399, "symmetry": "Tg", "relative_intensity": null, "raman_active": true, "kinetic_energy": "O 98%", "motion": "stretches Dy–O"}, {"frequency_cm-1": 409, "symmetry": "Tu", "relative_intensity": 3, "raman_active": false, "kinetic_energy": "O 99%", "motion": "stretches Dy–O"}, {"frequency_cm-1": 424, "symmetry": "Ag", "relative_intensity": null, "raman_active": true, "kinetic_energy": "O 98%", "motion": "stretches Dy–O"}, {"frequency_cm-1": 437, "symmetry": "Tg", "relative_intensity": null, "raman_active": true, "kinetic_energy": "O 98%", "motion": "stretches Dy–O"}, {"frequency_cm-1": 443, "symmetry": "Au", "relative_intensity": null, "raman_active": false, "kinetic_energy": "O 97%", "motion": "stretches Dy–O"}, {"frequency_cm-1": 458, "symmetry": "Tu", "relative_intensity": 3, "raman_active": false, "kinetic_energy": "O 99%", "motion": "stretches Dy–O"}, {"frequency_cm-1": 472, "symmetry": "Tg", "relative_intensity": null, "raman_active": true, "kinetic_energy": "O 99%", "motion": "stretches Dy–O"}, {"frequency_cm-1": 485, "symmetry": "Tu", "relative_intensity": 0, "raman_active": false, "kinetic_energy": "O 99%", "motion": "stretches Dy–O"}, {"frequency_cm-1": 511, "symmetry": "Au", "relative_intensity": null, "raman_active": false, "kinetic_energy": "O 98%", "motion": "stretches Dy–O"}, {"frequency_cm-1": 533, "symmetry": "Tg", "relative_intensity": null, "raman_active": true, "kinetic_energy": "O 98%", "motion": "stretches Dy–O"}, {"frequency_cm-1": 558, "symmetry": "Tu", "relative_intensity": 8, "raman_active": false, "kinetic_energy": "O 97%", "motion": "stretches Dy–O"}, {"frequency_cm-1": 572, "symmetry": "Ag", "relative_intensity": null, "raman_active": true, "kinetic_energy": "O 100%", "motion": "stretches Dy–O"}, {"frequency_cm-1": 578, "symmetry": "Eg", "relative_intensity": null, "raman_active": true, "kinetic_energy": "O 100%", "motion": "stretches Dy–O"}, {"frequency_cm-1": 587, "symmetry": "Eu", "relative_intensity": null, "raman_active": false, "kinetic_energy": "O 98%", "motion": "stretches Dy–O"}, {"frequency_cm-1": 596, "symmetry": "Tg", "relative_intensity": null, "raman_active": true, "kinetic_energy": "O 98%", "motion": "stretches Dy–O"}]}, "measured": ["The measured highest Raman-active phonon that isn't an LO mode is 589 cm⁻¹, by Raman scattering (quoted by Abrashev et al., Journal of Applied Physics, 2014).", "A measured frequency includes anharmonicity, which a harmonic one leaves out, and a mode that the measurement doesn't see can lie higher."], "ground_state": {"method": "r²SCAN", "program": "our DFT code", "energy_above_hull_meV_per_atom": 0, "magnetic_order_without_4f_moments": "none"}, "notes_on_the_results": {"notes": ["The Born charges, as means over directions and each element's atoms, are 3.70 for Dy and −2.47 for O. A flat surface's strongest phonon polariton, at which the permittivity is −1, lies at 514 cm⁻¹.", "The remaining notes are on the crystal's structure and ground state.", "Only estimates put some other structures of this formula higher, so one may still be lower. They rest partly on a stored DFT result in VASP's r²SCAN+rVV10, shifted by a fit to the scale of our DFT code's r²SCAN, and partly on a structure that a learned potential relaxed, and DFT didn't."]}, "run_times": {"this_property": ["Our DFT code, r²SCAN DFPT Γ-point phonons, permittivity and Born charges with their ground state (40 atoms, 3×3×3 k-mesh): 9.3 min on 16 vCPUs (AMD EPYC)."]}}